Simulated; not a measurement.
{"formula": "Mg8Pd2Si", "space_group": "C2/m", "property": "relaxed structure and formation energy", "method": {"name": "r²SCAN", "program": "dft", "known_error": "On alloys and other crystals with few anions or none in our tests, it missed measured formation enthalpies by 0.05 eV per atom and volumes by 1.5% on average. Its competing phases and elements may have used any of our builds. Put on one zero, their energies agreed within 0.13 meV per atom in nine of ten, but about one magnetic run in fifty ended in another state."}, "notes": ["A learned potential took the relaxation's first steps, and DFT finished it. No distortion of lower symmetry was looked for, except any that an order of spins or orbitals brings, so the crystal may be unstable against one.", "The hull is built from a list of measured and predicted phases of these elements, in the same method. Most of those were relaxed by a learned potential and then loosely by DFT, which in a few left the potential's cell as it was.", "In our tests the cohesive energies of 22 transition metals missed by 0.4 eV per atom on average, and a compound carries its elements' errors in proportion.", "The states at the Fermi level are averaged over about 0.1 eV.", "A label such as Mg1 counts that element's sites, in the structure's order.", "The formation energy is relative to hcp Mg, fcc Pd (ferromagnetic in r²SCAN, unlike the real metal; the moments lower that metal by about 10 meV per Pd atom) and diamond Si.", "Our list of phases has no other structure of this formula, so none was compared."], "values": {"formation_energy_eV_per_atom": -0.307, "energy_above_hull_meV_per_atom": 53, "cohesive_energy_eV_per_atom": 2.72, "band_gap_eV": 0.0, "states_at_fermi_level_per_eV_per_atom": 0.32, "unenhanced_sommerfeld_coefficient_mJ_per_K2_per_mol_of_atoms": 0.75, "density_g_per_cm3": 3.43, "volume_Å3_per_atom": 19.19, "magnetic_order": "none", "dimensions_of_bonding": 3, "is_polar": false, "nearest_neighbours_Å": {"Mg–Pd": 2.67, "Mg–Si": 2.72}, "neighbours": {"Mg1": "2 Pd at 2.69 Å, 1 Si at 2.72 Å and 6 Mg at 2.92 to 3.06 Å", "Mg2": "3 Pd (1 at 2.71 and 2 at 2.85 Å), 1 Si at 2.84 Å and 8 Mg at 2.99 to 3.24 Å", "Mg3": "3 Pd (1 at 2.68 and 2 at 2.95 Å) and 10 Mg at 2.92 to 3.45 Å", "Mg4": "2 Pd at 2.67 and 3.34 Å, 2 Si at 2.81 Å and 8 Mg at 2.97 to 3.45 Å", "Pd": "10 Mg (9 at 2.67 to 2.95 and 1 at 3.34 Å)", "Si": "8 Mg (2 at 2.72, 4 at 2.81 and 2 at 2.84 Å) [cube]"}, "lowest_mixture_of_other_formulas": [{"formula": "Mg5Pd2", "space_group": "P6_3/mmc", "share_of_atoms": 0.374, "formation_energy_eV_per_atom": -0.468, "structure_is_from": "the Materials Project"}, {"formula": "Mg26Pd7", "space_group": "Fm-3", "share_of_atoms": 0.353, "formation_energy_eV_per_atom": -0.366, "structure_is_by_analogy": true}, {"formula": "Mg2Si", "space_group": "Fm-3m", "share_of_atoms": 0.273, "formation_energy_eV_per_atom": -0.204, "structure_is_from": "the Materials Project"}], "energy_above_that_mixture_meV_per_atom": 53}, "structure": {"cell": {"a": 15.774, "b": 4.472, "c": 6.482, "beta": 112.6}, "sites": [["Mg", "4i", 0.1047, 0, 0.4456], ["Mg", "4i", 0.1701, 0, 0.9439], ["Mg", "4i", 0.3022, 0, 0.7122], ["Mg", "4i", 0.4766, 0, 0.2361], ["Pd", "4i", 0.3244, 0, 0.3223], ["Si", "2a", 0, 0, 0]], "relaxed_in": "r²SCAN", "before_relaxation": {"source": "a calculated one from the Alexandria database", "space_group": "C2/m", "cell": {"a": 15.83, "b": 4.513, "c": 6.496, "beta": 112.17}, "sites": [["Mg", "4i", 0.1043, 0, 0.4464], ["Mg", "4i", 0.1696, 0, 0.945], ["Mg", "4i", 0.3019, 0, 0.7126], ["Mg", "4i", 0.4774, 0, 0.2348], ["Pd", "4i", 0.3246, 0, 0.322], ["Si", "2a", 0, 0, 0]]}}, "notes_on_the_results": {"notes": ["The relaxed crystal is itself among the listed phases, one from Alexandria.", "No moments survive from a start with parallel spins."]}, "run_times": {"relaxation_and_ground_state": ["The learned potential PET-MAD, first guess at the structure, which DFT may not use (11 atoms): 8 s on 4 vCPUs (Intel Xeon).", "r²SCAN single point, 2 runs (11 atoms): 11 s (160 k-points, light settings) and 14 s (48 k-points, spin-polarised) on 4 vCPUs (AMD EPYC).", "r²SCAN single point, 2 runs (11 atoms): 10 s (160 k-points, spin-polarised, light settings) and 12 s (450 k-points) on 16 vCPUs (AMD EPYC).", "r²SCAN relaxation (11 atoms, 200 k-points, 5 steps): 10 s on 16 vCPUs (AMD EPYC).", "r²SCAN single point with band energies (11 atoms, 243 k-points, bands at 296 k-points): 12 s on 16 vCPUs (AMD EPYC).", "Together these used 14 vCPU-minutes."]}}